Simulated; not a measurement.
{"material": "amorphous SiO₂/largely crystalline HfO₂ with an oxide layer of 75% C and 25% Ag", "family": "dipole layers between amorphous silica and largely crystalline hafnia", "design": {"dopant": "C", "codopant": "Ag", "share": 25}, "added_cations_1e14_per_cm2": {"Ag": 1.81, "C": 5.44}, "method": "Learned potentials made this structure. NEP89 quenched the two films, and PET-MAD relaxed them, and then, with every mass set to 25 u, melted the middle of the stack at 5000 K, held it at 3200 K for 4.5 ps, cooled it to 1400 K in 9 ps and then to 100 K, and relaxed it. r²SCAN at 500 eV (PAW, Γ point, dipole correction) then relaxed it for up to 12 steps, towards 0.12 eV/Å. Atoms tagged 0 stayed where the potentials put them, and those tagged 2 moved as one body. The undoped stacks' and crystalline oxides' values were calculated beforehand in the DFT code, with the same PAW files. A threshold shift is the vacuum step of a blank, which is the same stack with a layer of HfO₂, less this stack's. In trials with C alone, no chain of bonds joined the silica to the hafnia in 12 of 16 cells. The shift of such a cell is that of two separate faces with the oxide between them, and not of a bonded gate stack. About half of the carbon was free CO₂.", "check_against_measurements": "This method missed its check: for six elements, differences between mean shifts were 0.32 V off, where 0.25 was allowed and predicting no change gives 0.44. That supports a large change's direction, and not its size. The other quantities are unchecked. No measured shift was compared for Ag. No measured shift was compared for C.", "limits": "There is no silicon channel, gate metal or fixed charge, and the layer was put at the interface by hand. The potentials have no explicit long-range electrostatics. PET-MAD's energies favour large dipoles more than r²SCAN's do, so it probably exaggerates differences between layers. The slab's free faces can set its gap. The melt's height is fixed by an assumed volume for each oxide, which the added thickness mostly repeats.", "note": "This is one small glass. Its step scatters from glass to glass by 0.6 to 1.2 V, depending on the layer, so only the mean of many is a prediction. A state's shares are as the DFT code divides it among the atoms, and another division would give other shares.", "zero_of_the_shifts": "The blank only adds HfO₂ to HfO₂, which should shift nothing, yet its vacuum step lies 0.26 ± 0.05 V from that of the stack with no layer, for an unknown cause. So the zero of these shifts is unsure by about that much, and those from the blank were mostly more negative than the measured ones.", "threshold_shift_of_all_cells_V": {"mean": -0.97, "standard_error": 0.121, "cells": 117, "mean_from_the_stack_with_no_layer": -0.696}, "r2SCAN": {"vacuum_step_hafnia_less_silica_eV": 0.894, "slab_gap_eV": 2.693, "highest_filled_state_shares": {"O": 0.68, "Si": 0.0, "Hf": 0.03, "C": 0.01, "Ag": 0.28}, "lowest_empty_state_shares": {"O": 0.53, "Si": 0.1, "Hf": 0.0, "C": 0.0, "Ag": 0.36}, "threshold_shift_V": -2.818, "largest_force_left_eV_per_angstrom": 2.594, "dopants": {"Ag": {"effective_coordination_number": 3.83, "oxygen_bond_angstrom": 2.35, "share_of_its_oxygens_on_Si": 0.78, "share_of_its_oxygens_on_Hf": 0.0}, "C": {"effective_coordination_number": 2.32, "oxygen_bond_angstrom": 1.203, "share_of_its_oxygens_on_Si": 0.0, "share_of_its_oxygens_on_Hf": 0.36}}, "Si_O_Si_bridges": 48, "oxygens_on_one_Si": 1, "O_O_bonds": 0}, "structure_from_the_learned_potentials": {"cell_angstrom": [10.5, 10.5, 30.0], "elements": "O O O O O Si O Si O O O O Si O Si O Si O Si O O O O Si O Si Si Si O Si O O O Si O Si Si O Si Si O O Si O O Si O Si O O O O O O O Si Si O O O O Si O O O O O O Si O O Si O O O O Hf O Hf Hf Hf Hf O O O O O O O Hf O O O O O O Hf O Hf Hf O O O O O O Hf O O O O Hf O Hf O O O Hf O Hf O O O O Hf O O O O O Hf Hf Hf O O Hf Hf O O Hf O Hf Hf Hf O O O O O C Ag Ag C O O O C O C C O O O C O", "tags": "111010001010100110011111111010010001111111010010001100111010000001000010112111222221212221211121221211112122112121212222221122122212111112112112111111111111111111111", "positions_angstrom": [[3.807, 1.998, 10.17], [2.541, 7.734, 10.02], [5.698, 5.561, 11.565], [7.817, 4.798, 8.08], [0.058, 4.237, 12.239], [1.522, 1.25, 6.329], [5.402, 3.393, 7.823], [4.64, 0.647, 6.46], [6.264, 10.021, 13.018], [2.52, 8.545, 5.509], [3.906, 4.754, 9.832], [1.077, 5.396, 6.81], [4.322, 0.605, 9.495], [9.558, 6.74, 8.041], [8.636, 4.002, 6.924], [9.627, 0.871, 9.405], [2.879, 7.776, 11.672], [3.071, 0.876, 6.215], [10.462, 2.067, 8.682], [3.181, 6.175, 11.922], [0.421, 8.98, 14.418], [7.464, 6.573, 9.831], [4.032, 0.896, 12.562], [9.719, 5.566, 11.803], [9.807, 1.7, 11.84], [0.049, 8.592, 12.794], [4.94, 10.114, 12.091], [1.106, 8.886, 6.226], [8.145, 5.489, 12.183], [4.436, 5.568, 5.828], [0.708, 10.421, 5.766], [0.567, 2.989, 9.902], [4.964, 9.688, 5.826], [10.241, 6.297, 6.622], [1.336, 2.779, 5.723], [7.581, 9.269, 12.377], [4.211, 5.036, 11.424], [8.027, 10.266, 11.156], [3.444, 2.186, 11.766], [9.525, 0.327, 10.96], [10.268, 6.97, 12.286], [9.733, 5.387, 10.138], [2.011, 4.146, 6.356], [0.042, 9.681, 11.471], [1.316, 8.785, 7.853], [4.153, 4.334, 8.308], [1.862, 2.287, 12.059], [5.995, 3.208, 6.299], [0.04, 7.7, 5.844], [4.352, 5.691, 7.449], [1.723, 8.324, 12.562], [8.879, 8.908, 13.216], [7.597, 3.036, 6.193], [9.241, 5.176, 5.954], [2.969, 10.215, 9.388], [0.435, 2.813, 11.536], [7.043, 6.397, 11.394], [9.753, 3.099, 7.665], [6.881, 7.877, 11.925], [5.626, 4.54, 5.434], [3.855, 8.33, 7.748], [4.02, 8.399, 6.118], [4.667, 7.1, 5.382], [5.421, 1.825, 5.694], [1.115, 1.322, 7.874], [5.347, 10.434, 10.536], [2.792, 3.655, 7.709], [5.012, 0.698, 8.044], [2.661, 8.774, 8.77], [3.067, 4.83, 5.314], [4.067, 3.626, 12.192], [8.626, 5.834, 9.01], [9.433, 1.52, 16.974], [5.706, 3.088, 20.402], [2.27, 1.96, 24.685], [3.812, 0.224, 19.094], [4.225, 9.258, 20.487], [6.046, 8.174, 20.63], [7.519, 8.357, 24.258], [2.268, 5.771, 23.163], [0.519, 8.358, 24.26], [0.52, 3.107, 24.26], [7.52, 6.884, 22.87], [5.848, 5.58, 21.032], [0.518, 9.609, 22.676], [10.108, 8.272, 17.55], [0.52, 1.636, 22.87], [5.77, 7.212, 24.684], [0.52, 4.359, 22.677], [4.302, 9.874, 17.237], [9.267, 9.651, 24.631], [4.474, 8.621, 15.588], [7.369, 5.39, 18.911], [0.425, 5.547, 18.623], [9.268, 1.96, 24.684], [9.309, 0.259, 21.102], [4.02, 8.357, 24.261], [7.518, 1.635, 22.87], [2.097, 1.373, 19.291], [5.768, 5.771, 23.162], [2.326, 10.044, 16.784], [2.086, 0.508, 21.066], [2.164, 5.209, 21.02], [9.502, 8.227, 20.602], [2.269, 7.211, 24.686], [4.783, 8.429, 18.489], [5.768, 0.522, 23.159], [9.269, 7.21, 24.685], [7.082, 2.596, 12.96], [2.402, 8.428, 20.428], [4.017, 4.357, 22.679], [0.636, 9.322, 20.613], [7.518, 9.608, 22.674], [5.941, 6.68, 19.199], [4.017, 9.607, 22.677], [0.41, 0.137, 19.053], [2.266, 9.652, 24.634], [2.268, 0.522, 23.161], [0.519, 6.885, 22.871], [9.269, 0.522, 23.159], [5.769, 1.961, 24.685], [5.768, 4.403, 24.636], [5.494, 0.924, 17.348], [9.275, 5.468, 21.016], [7.519, 3.107, 24.26], [4.019, 1.635, 22.871], [9.219, 2.96, 20.931], [4.019, 6.884, 22.874], [7.517, 4.358, 22.677], [2.266, 4.402, 24.637], [6.043, 1.424, 19.241], [9.269, 5.772, 23.161], [7.83, 9.222, 20.569], [7.689, 2.644, 18.941], [2.614, 7.37, 15.791], [1.095, 8.679, 16.153], [4.051, 4.447, 20.494], [9.268, 4.4, 24.633], [7.292, 2.984, 10.684], [9.318, 1.526, 19.511], [5.769, 9.653, 24.633], [0.316, 4.319, 20.649], [7.51, 4.174, 20.458], [4.019, 3.107, 24.261], [4.167, 8.692, 12.013], [7.971, 8.063, 18.351], [5.697, 0.276, 20.952], [2.383, 2.296, 17.041], [8.981, 3.45, 15.775], [7.196, 2.791, 11.828], [6.629, 6.802, 15.815], [1.486, 5.567, 9.529], [0.802, 5.21, 17.572], [4.318, 5.637, 18.94], [3.146, 2.744, 14.906], [3.181, 2.917, 19.663], [8.843, 7.84, 17.44], [8.591, 7.216, 16.369], [2.777, 2.523, 15.97], [9.192, 2.487, 16.365], [7.676, 0.159, 19.175], [1.167, 4.906, 16.529], [0.522, 2.776, 19.232], [3.909, 7.445, 15.563], [4.579, 6.415, 15.356]]}, "structure_after_r2SCAN": {"cell_angstrom": [10.5, 10.5, 30.0], "elements": "O O O O O Si O Si O O O O Si O Si O Si O Si O O O O Si O Si Si Si O Si O O O Si O Si Si O Si Si O O Si O O Si O Si O O O O O O O Si Si O O O O Si O O O O O O Si O O Si O O O O Hf O Hf Hf Hf Hf O O O O O O O Hf O O O O O O Hf O Hf Hf O O O O O O Hf O O O O Hf O Hf O O O Hf O Hf O O O O Hf O O O O O Hf Hf Hf O O Hf Hf O O Hf O Hf Hf Hf O O O O O C Ag Ag C O O O C O C C O O O C O", "tags": "111010001010100110011111111010010001111111010010001100111010000001000010112111222221212221211121221211112122112121212222221122122212111112112112111111111111111111111", "positions_angstrom": [[3.78, 2.001, 10.146], [2.539, 7.706, 9.982], [5.656, 5.621, 11.578], [7.817, 4.798, 8.08], [0.068, 4.278, 12.227], [1.522, 1.25, 6.329], [5.402, 3.393, 7.823], [4.64, 0.647, 6.46], [6.197, 9.999, 13.008], [2.52, 8.545, 5.509], [3.893, 4.783, 9.818], [1.077, 5.396, 6.81], [4.309, 0.61, 9.488], [9.558, 6.74, 8.041], [8.636, 4.002, 6.924], [9.628, 0.884, 9.415], [2.85, 7.756, 11.64], [3.071, 0.876, 6.215], [10.462, 2.067, 8.682], [3.117, 6.152, 11.905], [0.399, 8.721, 14.424], [7.446, 6.558, 9.817], [3.947, 0.837, 12.486], [9.678, 5.575, 11.811], [9.756, 1.761, 11.83], [-0.001, 8.583, 12.812], [4.9, 10.083, 12.049], [1.106, 8.886, 6.226], [8.1, 5.442, 12.15], [4.436, 5.568, 5.828], [0.708, 10.421, 5.766], [0.562, 3.004, 9.894], [4.964, 9.688, 5.826], [10.241, 6.297, 6.622], [1.336, 2.779, 5.723], [7.55, 9.311, 12.38], [4.19, 5.05, 11.419], [7.982, 10.342, 11.172], [3.41, 2.177, 11.746], [9.492, 0.369, 10.981], [10.147, 7.015, 12.251], [9.718, 5.386, 10.138], [2.011, 4.146, 6.356], [-0.008, 9.728, 11.508], [1.316, 8.785, 7.853], [4.153, 4.334, 8.308], [1.836, 2.305, 12.044], [5.995, 3.208, 6.299], [0.04, 7.7, 5.844], [4.352, 5.691, 7.449], [1.669, 8.33, 12.453], [8.838, 9.032, 13.253], [7.597, 3.036, 6.193], [9.241, 5.176, 5.954], [2.958, 10.217, 9.378], [0.413, 2.845, 11.534], [7.032, 6.407, 11.387], [9.753, 3.099, 7.665], [6.931, 7.898, 11.887], [5.626, 4.54, 5.434], [3.855, 8.33, 7.748], [4.02, 8.399, 6.118], [4.667, 7.1, 5.382], [5.421, 1.825, 5.694], [1.115, 1.322, 7.874], [5.341, 10.427, 10.508], [2.792, 3.655, 7.709], [5.012, 0.698, 8.044], [2.661, 8.774, 8.77], [3.067, 4.83, 5.314], [4.051, 3.617, 12.131], [8.626, 5.834, 9.01], [9.704, 0.149, 16.134], [6.123, 1.687, 19.474], [2.739, 0.488, 23.803], [4.384, -1.043, 18.368], [4.657, 7.858, 19.636], [6.377, 6.745, 19.852], [7.989, 6.885, 23.376], [2.737, 4.299, 22.281], [0.988, 6.886, 23.379], [0.989, 1.635, 23.378], [7.989, 5.412, 21.988], [6.304, 4.144, 20.164], [0.988, 8.137, 21.794], [9.776, 7.026, 16.501], [0.989, 0.164, 21.989], [6.24, 5.74, 23.802], [0.989, 2.887, 21.796], [4.667, 8.675, 16.489], [9.736, 8.179, 23.75], [4.106, 7.436, 14.854], [7.784, 3.985, 18.045], [0.926, 4.056, 17.631], [9.737, 0.488, 23.802], [9.793, -1.201, 20.211], [4.489, 6.885, 23.38], [7.987, 0.163, 21.988], [2.534, -0.047, 18.373], [6.238, 4.299, 22.28], [2.729, 9.294, 16.442], [2.434, -0.982, 20.118], [2.615, 3.854, 20.154], [9.874, 6.793, 19.651], [2.738, 5.739, 23.805], [5.153, 7.126, 17.63], [6.237, -0.95, 22.278], [9.738, 5.738, 23.804], [6.898, 2.489, 12.748], [2.826, 7.013, 19.47], [4.486, 2.885, 21.797], [1.031, 7.836, 19.779], [7.988, 8.136, 21.793], [6.363, 5.283, 18.37], [4.486, 8.135, 21.795], [0.745, -1.463, 18.028], [2.736, 8.18, 23.753], [2.738, -0.95, 22.279], [0.989, 5.413, 21.989], [9.738, -0.95, 22.277], [6.238, 0.489, 23.803], [6.238, 2.931, 23.755], [5.992, -0.424, 16.477], [9.802, 4.004, 20.103], [7.988, 1.635, 23.379], [4.488, 0.163, 21.99], [9.709, 1.523, 20.063], [4.488, 5.412, 21.992], [7.986, 2.886, 21.795], [2.735, 2.93, 23.756], [6.521, 0.006, 18.399], [9.738, 4.299, 22.28], [8.189, 7.807, 19.675], [8.166, 1.258, 18.094], [2.186, 6.558, 15.544], [1.012, 8.152, 16.107], [4.477, 3.035, 19.62], [9.738, 2.928, 23.752], [7.222, 3.036, 10.513], [9.731, 0.118, 18.653], [6.239, 8.181, 23.752], [0.831, 2.852, 19.742], [7.978, 2.769, 19.57], [4.488, 1.634, 23.38], [4.154, 8.656, 11.939], [7.871, 6.654, 17.673], [6.277, -1.182, 20.111], [3.476, 1.679, 16.429], [8.745, 1.94, 15.018], [7.07, 2.758, 11.637], [6.051, 5.406, 15.316], [1.473, 5.552, 9.59], [1.035, 3.719, 16.519], [4.772, 4.188, 18.037], [4.899, 2.497, 14.723], [3.427, 1.497, 19.069], [8.569, 6.538, 16.589], [8.06, 5.954, 15.587], [4.196, 2.088, 15.579], [9.213, 1.048, 15.578], [8.145, -1.242, 18.285], [1.125, 3.355, 15.433], [0.932, 1.27, 18.241], [3.398, 6.387, 15.115], [3.894, 5.269, 14.966]]}, "run_times": ["melt and quench of 2 cells with the learned potential PET-MAD, 64 runs (165 atoms): 2,186 to 5,695 s each on 4 vCPUs (AMD EPYC, Intel Xeon).", "r²SCAN relaxation, 126 runs (165 atoms): 220 to 1,682 s each on 16 vCPUs (AMD EPYC, Intel Xeon).", "HSE06 single point, 4 runs (165 atoms): 579 to 944 s each on 16 vCPUs (AMD EPYC, Intel Xeon)."]}